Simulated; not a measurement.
{"formula": "BaCo2Al3", "space_group": "Cmcm", "property": "relaxed structure and formation energy", "method": {"name": "r²SCAN", "program": "dft", "known_error": "On magnetic metals in our tests, it missed measured formation enthalpies by 0.08 eV per atom and volumes by 2% on average. Its competing phases and elements may have used any of our builds. Put on one zero, their energies agreed within 0.13 meV per atom in nine of ten, but about one magnetic run in fifty ended in another state."}, "notes": ["A learned potential took the relaxation's first steps, and DFT finished it. No distortion of lower symmetry was looked for, except any that an order of spins or orbitals brings, so the crystal may be unstable against one.", "The hull is built from a list of measured and predicted phases of these elements, in the same method. Most of those were relaxed by a learned potential and then loosely by DFT, which in a few left the potential's cell as it was.", "In our tests the cohesive energies of 22 transition metals missed by 0.4 eV per atom on average, and a compound carries its elements' errors in proportion.", "The states at the Fermi level are averaged over about 0.1 eV.", "A label such as Al1 counts that element's sites, in the structure's order.", "The formation energy is relative to bcc Ba, ferromagnetic fcc Co (lower in r²SCAN than its usual form) and fcc Al.", "Our list of phases has no other structure of this formula, so none was compared.", "r²SCAN puts the magnetic metals Cr, Fe and Co too low in energy beside many of their compounds, so one that has been made can seem unstable, most of all where that element is among its competing phases. In our tests, the formation energies of CoSb, Co₂P, Zr₂Co, HfCo₂, FeGe, FeSi and Cr₃Si lay about 0.1 to 0.2 eV per atom above measured ones, but those of Pt's alloys with Cr or Fe (CrPt₃, FePt, FePt₃ and Fe₃Pt) lay about as far below.", "r²SCAN can give a metal moments that are too large, or that the real one lacks, and can choose the wrong order."], "values": {"formation_energy_eV_per_atom": -0.295, "energy_above_hull_meV_per_atom": 151, "cohesive_energy_eV_per_atom": 4.01, "band_gap_eV": 0.0, "states_at_fermi_level_per_eV_per_atom": 0.57, "unenhanced_sommerfeld_coefficient_mJ_per_K2_per_mol_of_atoms": 1.33, "density_g_per_cm3": 5.1, "volume_Å3_per_atom": 18.26, "magnetic_order": "antiferromagnetic", "kind_of_order_is_decided_in_this_method": true, "net_moment_μB_per_formula_unit": 0.0, "dimensions_of_bonding": 3, "is_polar": false, "nearest_neighbours_Å": {"Co–Al": 2.49, "Ba–Al": 3.34}, "neighbours": {"Ba": "11 Al at 3.34 to 3.75 Å, 2 Ba at 3.41 Å and 8 Co (4 at 3.71 and 4 at 3.78 Å)", "Co": "6 Al (2 at 2.49, 2 at 2.50 and 2 at 2.52 Å), 2 Co at 2.51 Å and 4 Ba (2 at 3.71 and 2 at 3.78 Å)", "Al1": "4 Co at 2.52 Å, 4 Al (2 at 2.73 and 2 at 2.76 Å) and 3 Ba (1 at 3.40 and 2 at 3.43 Å)", "Al2": "4 Co (2 at 2.49 and 2 at 2.50 Å), 3 Al (2 at 2.71 and 1 at 2.76 Å) and 4 Ba (1 at 3.34, 2 at 3.43 and 1 at 3.75 Å)"}, "lowest_mixture_of_other_formulas": [{"formula": "CoAl", "space_group": "Pm-3m", "share_of_atoms": 0.667, "formation_energy_eV_per_atom": -0.537, "structure_is_from": "the Materials Project"}, {"formula": "Ba4Al5", "space_group": "P6_3/mmc", "share_of_atoms": 0.3, "formation_energy_eV_per_atom": -0.292, "structure_is_from": "the Materials Project"}, {"formula": "Ba", "share_of_atoms": 0.033}], "energy_above_that_mixture_meV_per_atom": 151}, "structure": {"cell": {"a": 10.829, "b": 8.046, "c": 5.029}, "sites": [["Ba", "4c", 0, 0.1436, 0.25], ["Co", "8e", 0.3043, 0, 0], ["Al", "4c", 0, 0.5665, 0.25], ["Al", "8g", 0.2055, 0.7689, 0.25]], "relaxed_in": "r²SCAN", "before_relaxation": {"source": "a calculated one from the Alexandria database", "space_group": "Cmcm", "cell": {"a": 10.832, "b": 7.616, "c": 5.304}, "sites": [["Ba", "4c", 0, 0.1403, 0.25], ["Co", "8e", 0.3131, 0, 0], ["Al", "4c", 0, 0.5642, 0.25], ["Al", "8g", 0.2124, 0.7721, 0.25]]}}, "run_times": {"relaxation_and_ground_state": ["The learned potential PET-OMat, first guess at the structure, which DFT may not use (12 atoms): 11 s on 4 vCPUs (AMD EPYC).", "r²SCAN single point, 4 runs (12 atoms): from 12 s (180 k-points, light settings) to 41 s (180 k-points, spin-polarised, light settings) on 4 vCPUs (Intel Xeon), summing to 1.7 min.", "r²SCAN single point, 17 runs (spin-polarised): from 7 s (24 atoms, 90 k-points, light settings) to 41 s (24 atoms, 216 k-points) on 16 vCPUs, summing to 5.2 min.", "r²SCAN relaxation, 3 runs (spin-polarised): from 14 s (24 atoms, 96 k-points, 5 steps) to 40 s (12 atoms, 192 k-points, 8 steps) on 16 vCPUs, summing to 83 s.", "r²SCAN single point (12 atoms, 180 k-points, spin-polarised, light settings): 78 s on 4 vCPUs (Intel Xeon).", "r²SCAN single point, 2 runs (24 atoms, spin-polarised, light settings): 34 s (90 k-points) and 44 s (126 k-points) on 16 vCPUs (Intel Xeon).", "r²SCAN single point with band energies (24 atoms, 216 k-points, bands at 126 k-points, spin-polarised): 2.9 min on 16 vCPUs (Intel Xeon).", "Together these used 3.1 vCPU-hours."]}}